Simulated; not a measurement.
{"formula": "Cm2(CN2)3", "space_group": "C2/m", "property": "refractive index and optical absorption", "method": {"name": "r²SCAN by independent particles, moved to HSE06's gap, without excitons, local fields, phonons or spin–orbit coupling", "program": "dft", "known_error": "We have no test on magnets, and in our tests on 54 other crystals with direct gaps over 1.2 eV, it missed the refractive index measured below the gap by 3% on average."}, "notes": ["Spin–orbit coupling, which is left out, narrows the band gap by an estimated 0.08 eV, and may move the onsets by as much.", "The onsets share the error of HSE06's gap. We have no test on such magnets, and in our tests on four magnetic dioxides of actinides HSE06 missed the measured gap by 0.3 eV on average.", "The remaining notes are on the crystal's structure and ground state.", "Nearly all the compounds of Cm from which the hull is built are copies of like elements' compounds, so a missing competing phase is likelier than usual.", "The gap in r²SCAN is typically 20 to 30% too narrow, by our tests.", "r²SCAN can choose the wrong magnetic order, or give one to a crystal that really has none."], "structure": {"cell": {"a": 14.708, "b": 3.905, "c": 5.297, "beta": 96.29}, "sites": [["Cm", "4i", 0.1342, 0, 0.5719], ["C", "2a", 0, 0, 0], ["C", "4i", 0.3281, 0, 0.9059], ["N", "4i", 0.0109, 0, 0.2324], ["N", "4i", 0.3108, 0, 0.6714], ["N", "4i", 0.3423, 0, 0.1354]], "relaxed_in": "r²SCAN", "starting_structure": "a guess, made by putting other elements into another crystal's structure, with its cell estimated from like compounds, by learned potentials and a fit to DFT's volumes"}, "values": {"refractive_index_at_long_wavelengths": 2.16, "electronic_permittivity": 4.65, "refractive_index_at_589_nm": 2.23, "refractive_index_at_589_nm_by_polarisation": {"along b": 1.92, "at 3° from a": 1.95, "nearly perpendicular to the ab plane": 2.74}, "birefringence_at_long_wavelengths": 0.73, "birefringence_at_589_nm": 0.82, "abbe_number": 20, "onset_of_direct_absorption_at_1_per_μm_eV": 3.86, "onset_above_band_gap_eV": 0.15, "onset_of_direct_absorption_at_10_per_μm_eV": 4.41, "direct_absorption_at_589_nm_per_μm": 0, "efficiency_of_an_ideal_solar_cell_0.5_μm_thick_by_direct_absorption_percent": 0.1}, "ground_state": {"method": "r²SCAN", "program": "dft", "energy_above_hull_meV_per_atom": 0, "magnetic_order": "antiferromagnetic"}, "notes_on_the_results": {"notes": ["Every transition is moved up by 0.87 eV, which makes the least direct gap 3.86 eV, as in HSE06. The band gap in HSE06 is 3.72 eV, and without phonons nothing is absorbed between the two.", "The transition across r²SCAN's least direct gap is weak: its Kane energy 2|p|²/m is 0.54 eV, as a mean over polarisations. The first transition at that point whose mean Kane energy is 1 eV or more lies 0.63 eV higher.", "Some polarisation reaches 1 per μm at 3.86 eV, and at 4.08 eV all of them do, a spread of 0.22 eV. The first polarisation lies at 20° from c and the last at 26° from a, 85° apart.", "Up to 11 eV, the mean ε₂, smoothed by 0.1 eV, has peaks of 4.3 at 4.7 eV, 5.7 at 6.5 eV and 5.8 at 7.3 eV.", "In a magnet one shift for all transitions is crude, and those within an ion's own shell, which colour many such crystals, are missing. Local fields, which are strong in a molecule or a molecular ion, would lower the index most along its bonds, and can halve the birefringence. If p, d or f levels of Cm form a band edge, spin–orbit coupling mixes them, which can brighten a weak or forbidden transition, though not one that parity forbids, and can shrink the spread between polarisations. r²SCAN misplaces the f levels of Cm, so the transitions from or to them are unreliable."]}, "run_times": {"this_property": ["HSE06 single point with band energies (22 atoms, 30 k-points, bands at 8 k-points, spin-polarised): 8.3 min on 16 vCPUs (Intel Xeon).", "r²SCAN single point with independent-particle optics, 2 runs (22 atoms, 144 k-points, spin-polarised): 81 s (1 k-point for the optics, 83 empty bands) and 23 min (114 empty bands, k·p interpolation between the k-points) on 16 vCPUs.", "Together these used 8.6 vCPU-hours."]}}